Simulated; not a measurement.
{"material": "amorphous InGaZnO₄", "defect": "Ta in place of Ga", "method": "These results are calculated by density functional theory, in the hybrid HSE06 unless a key names another functional. The film is modelled by 6 periodic cells, with no surface, which were chosen from 8 for a low energy and a wide gap. First the learned potential PET-MAD-S 1.6 quenched them from the melt at about 60 K/ps, with springs to keep hot anions from pairing. r²SCAN then aged each by keeping whichever of over 100 local disturbances lowered it, and r²SCAN+rVV10 relaxed it to zero stress. Plain r²SCAN then relaxed its atoms once more. Each site is a random Ga atom of a cell. The film only relaxes about the defect, and isn't melted or annealed with it, so an impurity that was there during growth may be bonded otherwise. Our plane-wave PAW DFT code relaxed each charge at fixed volume and spin, first in r²SCAN (500 eV) from distorted starts and from the neighbouring charges' structures, and then in HSE06 (450 eV) from the best of those, at the k-point (¼, ¼, ¼), with Γ too for the band edges. Spin–orbit coupling and zero-point motion are left out. Charged cells have Kumagai and Oba's correction, and vertical levels that of Gake et al., both in our own code, with the film's dielectric constants from perturbation theory in r²SCAN, at Γ in one to three of its cells.", "known_error": "In our tests, mostly on vacancies, H and main-group guests in oxides and nitrides, a site's thermodynamic level in HSE06 moved by 0.05 eV in VASP at the same structures (root mean square), by 0.2 in a cell four times as large, and by 0.2 with 60% more starts, which moved a mean of six sites by 0.1. Most hardly moved, and a few by 1 eV or more. Those starts moved HSE06's vertical levels by 0.4 eV, and formation energies in both HSE06 and r²SCAN by 0.2, apart from two sites in Si₃N₄. Where we compared them, HSE06's gaps of such cells lay from about 1.5 eV under measured ones (SiO₂ and AlN) to about 1 over (Nb₂O₅), so whether a level near an edge is in a real film's gap isn't settled.", "check_against_measurements": "In HSE06, eleven vertical levels in amorphous oxides were 0.9 eV from measured absorption, photoemission and detrapping energies (root mean square), which misses our bar of 0.6, though an absorption also has the attraction that these leave out. The error in a change was 1.2 eV, against 2.1 for predicting none. HSE06's thermodynamic levels in two silicate glasses failed against redox potentials in melts: under 80% of pairs were in order, and changes were worse than predicting none. A melt compensates each charge and these cells don't, and the errors follow the defect's charge, by about 1 eV for each unit.", "definitions": "A level is the Fermi level at which two relaxed charges are equal in energy, whatever barrier lies between them. A vertical level keeps the atoms of its first charge, and has no attraction between electron and hole. Each method's edges are its own highest filled and lowest empty levels of the same cell with nothing added. They can be tail states, and they and the film's own traps can lie on the miscoordinated atoms that a fast quench leaves. U is the level at which a charge gains an electron less that at which it loses one. It is given only at sites where every carrier is on or beside the defect, and the spin on the Ta changes in both steps with no bond between anions made or broken, so its mean needn't be the difference of the mean levels. A carrier counts as spread if under about half of it lies in a sphere of 15 atoms' volume. So small a cell can't hold a shallow, hydrogen-like state. A state with no unpaired electron is spin-restricted. Each method has its own state of each charge, which is the lowest that it found, except that one with a spread carrier has to be 0.7 eV lower to count, and one with a carrier trapped elsewhere 0.5 eV. Charges that weren't tried can be lower, as the film itself can trap further carriers. A bond is any contact within 0.45 Å of the covalent radii's sum that no third atom bridges at over 80°. Formation energies have the Fermi level at the method's own valence edge, and exchange atoms with bcc Ta and α-Ga. They leave out what the glass itself gained, where undoing the defect shows a gain. If the Ta held all the change, its formal valence would be the charge plus 3. An atom's spin or share is that in its Voronoi cell.", "charges_tried": ["+2", "+1", "0", "−1"], "site": "3 of 6", "place_angstrom": [5.36, 2.3, 10.32], "bonds_of_the_Ga_that_was_there_in_r2scan": "O at 1.85, O at 1.85, O at 1.85, O at 1.86 Å", "the_host_cells_atoms_by_number_of_bonds_in_r2scan": {"Ga": {"4": 9, "5": 6}, "In": {"5": 5, "6": 10}, "O": {"3": 24, "4": 36}, "Zn": {"4": 10, "5": 5}}, "structure_before_relaxing_made_from_the_r2scan_host": {"lattice_angstrom": [[11.193, -0.262, -0.136], [-0.263, 10.803, -0.078], [-0.131, -0.079, 10.673]], "positions_angstrom": {"Ga1": [0.13, 7.38, 0.63], "Ga2": [2.57, 9.74, 6.59], "Ga3": [3.86, 1.04, 4.49], "Ga4": [5.54, 6.13, 0.78], "Ga5": [6.96, 1.76, 7.5], "Ga6": [9.32, 9.32, 11.38], "Ga7": [7.17, 3.53, 2.09], "Ga8": [4.3, 9.15, 3.38], "Ga9": [9.48, 0.46, 6.67], "Ga10": [1.56, 3.1, 3.45], "Ga11": [9.74, 8.74, 3.86], "Ga12": [3.21, 8.13, 0.65], "Ga13": [6.94, 7.1, 3.56], "Ga14": [8.97, 8.47, 6.85], "In15": [2.09, 1.77, 6.79], "In16": [7.76, 2.2, 4.61], "In17": [4.68, 3.79, 7.03], "In18": [1.55, 6.71, 3.29], "In19": [4.29, 6.9, 5.77], "In20": [10.52, 3.91, 1.05], "In21": [4.56, 4.21, 3.6], "In22": [0.8, 10.43, 9.0], "In23": [10.08, 5.67, 8.34], "In24": [3.47, 1.12, 1.37], "In25": [7.38, 5.16, 6.05], "In26": [1.71, 4.87, 6.41], "In27": [4.36, 10.01, 8.98], "In28": [6.05, 9.75, 5.97], "In29": [10.47, 2.58, 8.89], "O30": [6.67, 5.79, 10.16], "O31": [5.87, 8.57, 9.52], "O32": [6.16, 5.68, 4.44], "O33": [0.9, 1.2, 2.87], "O34": [2.98, 0.22, 8.07], "O35": [9.38, 7.53, 10.98], "O36": [10.04, 7.03, 6.79], "O37": [8.85, 4.21, 4.88], "O38": [2.71, 8.86, 9.72], "O39": [5.22, -0.16, 4.45], "O40": [5.42, 5.82, 7.2], "O41": [2.51, 4.77, 2.8], "O42": [8.6, 4.72, 1.95], "O43": [3.66, 4.84, 5.39], "O44": [9.15, 9.92, 8.02], "O45": [8.77, 7.16, 3.83], "O46": [5.62, 4.69, 1.85], "O47": [3.22, 7.77, 4.12], "O48": [0.42, 6.83, 9.6], "O49": [-0.2, 3.56, 3.12], "O50": [3.35, 2.34, 3.22], "O51": [8.77, 1.85, 7.92], "O52": [-0.13, 6.12, 1.99], "O53": [9.45, 4.27, 9.84], "O54": [0.45, 5.91, 4.91], "O55": [8.03, 5.49, 7.95], "O56": [7.86, 10.2, 0.2], "O57": [9.86, 1.55, 5.19], "O58": [4.2, 8.91, 6.79], "O59": [9.37, 9.59, 5.44], "O60": [5.9, 2.95, 8.68], "O61": [3.92, 3.08, 0.32], "O62": [7.15, 2.77, 0.35], "O63": [11.04, 4.04, 7.35], "O64": [5.83, 8.32, 4.36], "O65": [7.58, 0.6, 5.98], "O66": [0.3, 1.29, 7.91], "O67": [6.65, 3.17, 6.26], "O68": [9.58, 9.92, 2.47], "O69": [3.78, 6.37, 0.36], "O70": [10.19, 1.86, 0.18], "O71": [6.25, 0.13, 8.1], "O72": [2.97, 10.47, 2.74], "O73": [1.63, 8.0, 1.54], "O74": [8.46, 1.89, 2.61], "O75": [1.28, 3.08, 5.32], "O76": [-0.26, 9.97, 10.75], "O77": [1.03, 9.05, 7.35], "O78": [1.89, 1.07, 10.51], "O79": [2.33, 6.77, 6.89], "O80": [4.07, 2.02, 6.03], "O81": [2.71, 3.54, 7.93], "O82": [0.37, 8.59, 4.12], "O83": [4.63, 8.82, 1.57], "O84": [7.16, 8.22, 7.02], "O85": [6.14, 2.79, 3.45], "O86": [6.78, 7.31, 1.72], "O87": [5.08, 0.62, 0.07], "O88": [1.14, 3.99, 0.0], "O89": [2.34, 0.1, 5.33], "Zn90": [9.83, 5.36, 3.58], "Zn91": [2.28, 2.82, 9.67], "Zn92": [7.39, 9.79, 8.87], "Zn93": [10.49, 3.36, 5.53], "Zn94": [0.44, 1.03, 1.0], "Zn95": [2.74, 4.76, 0.84], "Zn96": [8.29, 6.26, 0.84], "Zn97": [6.44, 6.92, 8.48], "Zn98": [6.34, 9.05, 0.74], "Zn99": [7.48, 4.16, 9.4], "Zn100": [1.2, 10.24, 3.52], "Zn101": [8.39, 1.27, 0.77], "Zn102": [10.22, 1.29, 3.25], "Zn103": [0.48, 7.66, 5.94], "Zn104": [1.86, 7.53, 8.55], "Ta105": [5.36, 2.3, 10.32]}}, "gap_in_hse06_ev": 2.7, "gap_in_r2scan_ev": 1.5, "levels": [{"charges": "+2/+1", "above_valence_edge_in_hse06_ev": null, "below_conduction_edge_in_hse06_ev": null, "notes_on_hse06": ["Here there is no value, as a carrier is spread over the cell at charge +1."]}, {"charges": "+1/0", "above_valence_edge_in_hse06_ev": null, "below_conduction_edge_in_hse06_ev": null, "notes_on_hse06": ["Here there is no value, as a carrier is spread over the cell at charge +1."]}, {"charges": "0/−1", "above_valence_edge_in_hse06_ev": null, "below_conduction_edge_in_hse06_ev": null, "notes_on_hse06": ["Here there is no value, as a carrier is spread over the cell at charge −1."]}, {"charges": "+2/0", "above_valence_edge_in_hse06_ev": 3.12, "below_conduction_edge_in_hse06_ev": -0.41, "above_valence_edge_in_r2scan_ev": 2.19, "notes_on_hse06": ["Here it lies above the conduction edge, so charge 0 is at best metastable."]}], "vertical_levels": [{"from_charge": "0", "to_charge": "+1", "above_valence_edge_in_hse06_ev": 1.5, "below_conduction_edge_in_hse06_ev": 1.21}], "states_in_hse06": [{"charge": "+2", "unpaired_electrons": 0, "lowest_of_the_charges_tried_at_fermi_levels": "throughout the gap", "formation_energy_in_r2scan_ev": -5.1, "correction_included_in_hse06_ev": 0.76, "bonds_of_the_added_Ta": "O at 1.83, O at 1.84, O at 1.92, O at 1.96, O at 2.10 Å", "unpaired_electrons_tried_in_either_method": [0], "starts": {"HSE06": 1, "r²SCAN": 8}, "largest_force_ev_per_angstrom": 0.023, "relaxed_positions_of_atoms_that_moved_over_0.15_angstrom": {"Ga1": [0.13, 7.23, 0.62], "Ga3": [3.97, 1.17, 4.62], "Ga9": [9.3, 0.4, 6.63], "In22": [0.97, 10.45, 9.07], "In24": [3.39, 0.98, 1.49], "In27": [4.38, 9.85, 8.91], "In28": [6.12, 9.64, 5.68], "O31": [6.01, 8.66, 9.4], "O32": [6.07, 5.83, 4.43], "O34": [3.12, 0.24, 8.11], "O36": [10.13, 7.15, 6.86], "O44": [8.99, 9.91, 7.94], "O55": [8.08, 5.66, 7.84], "O59": [9.2, 9.59, 5.38], "O60": [6.0, 3.16, 8.74], "O61": [4.11, 2.96, 0.08], "O62": [7.04, 2.44, 0.6], "O64": [6.02, 8.55, 3.95], "O65": [7.37, 0.61, 6.13], "O66": [0.5, 1.38, 8.13], "O71": [6.2, 0.64, 8.74], "O72": [2.83, 10.18, 2.59], "O73": [1.63, 7.82, 1.51], "O74": [8.44, 1.89, 2.77], "O80": [4.17, 2.04, 6.19], "O84": [7.1, 8.09, 6.74], "O85": [6.11, 2.87, 3.59], "O86": [6.78, 7.19, 1.62], "O87": [4.96, 0.37, 0.18], "Zn92": [7.43, 10.03, 9.01], "Zn95": [2.51, 4.94, 0.84], "Zn99": [7.53, 4.36, 9.21], "Zn101": [8.5, 1.11, 1.04], "Ta105": [5.48, 1.97, 10.2]}}, {"charge": "+1", "unpaired_electrons": 1, "carriers": "some spread over the cell", "bonds_of_the_added_Ta": "O at 1.83, O at 1.84, O at 1.92, O at 1.95, O at 2.10 Å", "atoms_with_most_spin": [{"atom": "In29", "spin": 0.04, "from_the_added_atom_angstrom": 5.2, "bonds": "O at 2.07, O at 2.19, O at 2.20, O at 2.21, O at 2.22 Å"}], "other_minima": [{"uncorrected_energy_over_this_in_hse06_ev": 0.58, "unpaired_electrons": 1, "carriers": "some trapped elsewhere in the film"}], "unpaired_electrons_tried_in_either_method": [1], "starts": {"HSE06": 4, "r²SCAN": 12}, "largest_force_ev_per_angstrom": 0.028, "relaxed_positions_of_atoms_that_moved_over_0.15_angstrom": {"Ga1": [0.12, 7.22, 0.63], "Ga3": [3.95, 1.18, 4.61], "Ga9": [9.59, 0.45, 6.77], "In24": [3.33, 0.99, 1.45], "In27": [4.36, 9.84, 8.89], "In28": [6.12, 9.66, 5.67], "O31": [6.0, 8.65, 9.38], "O32": [6.06, 5.87, 4.44], "O44": [9.01, 9.88, 8.0], "O55": [8.07, 5.65, 7.85], "O60": [5.98, 3.14, 8.75], "O61": [4.1, 2.93, 0.1], "O62": [7.02, 2.41, 0.63], "O64": [6.08, 8.62, 3.9], "O65": [7.39, 0.59, 6.15], "O71": [6.2, 0.63, 8.75], "O72": [2.83, 10.16, 2.53], "O73": [1.64, 7.79, 1.5], "O74": [8.44, 1.88, 2.78], "O80": [4.14, 2.02, 6.19], "O83": [4.66, 8.68, 1.48], "O84": [7.1, 8.09, 6.7], "O85": [6.13, 2.88, 3.63], "O86": [6.79, 7.16, 1.62], "O87": [4.92, 0.35, 0.15], "Zn92": [7.42, 10.02, 9.01], "Zn95": [2.48, 4.99, 0.86], "Zn98": [6.38, 8.91, 0.7], "Zn99": [7.52, 4.33, 9.2], "Zn101": [8.5, 1.09, 1.06], "Ta105": [5.48, 1.95, 10.21]}}, {"charge": "0", "unpaired_electrons": 0, "carriers": "on or beside the defect", "formation_energy_in_r2scan_ev": -0.72, "bonds_of_the_added_Ta": "O at 1.82, O at 1.86, O at 1.92, O at 2.06, O at 2.40, In at 2.79 Å", "other_minima": [{"uncorrected_energy_over_this_in_hse06_ev": -0.1, "unpaired_electrons": 0, "carriers": "some spread over the cell"}, {"uncorrected_energy_over_this_in_hse06_ev": 0.58, "unpaired_electrons": 2, "carriers": "some away from the defect"}], "unpaired_electrons_tried_in_either_method": [0, 2], "starts": {"HSE06": 3, "r²SCAN": 16}, "largest_force_ev_per_angstrom": 0.03, "relaxed_positions_of_atoms_that_moved_over_0.15_angstrom": {"Ga3": [3.89, 1.16, 4.75], "Ga4": [5.5, 5.95, 0.71], "Ga7": [7.28, 3.48, 2.19], "Ga9": [9.27, 0.37, 6.58], "In16": [7.78, 2.31, 4.72], "In22": [1.03, 10.45, 9.15], "In24": [3.73, 1.05, 1.66], "In27": [4.41, 9.91, 8.83], "O32": [6.04, 5.84, 4.4], "O44": [9.04, 9.87, 7.91], "O46": [5.55, 4.33, 1.58], "O47": [3.36, 7.68, 4.03], "O50": [3.31, 2.4, 3.54], "O61": [3.89, 3.67, -0.3], "O62": [7.2, 2.62, 0.5], "O64": [6.02, 8.62, 4.03], "O66": [0.54, 1.44, 8.28], "O71": [6.29, 0.01, 7.92], "O72": [2.83, 10.25, 2.67], "O78": [2.08, 1.06, 10.7], "O80": [4.17, 1.98, 6.34], "O83": [4.67, 9.06, 1.46], "O84": [7.1, 8.05, 6.73], "O85": [6.2, 3.02, 3.61], "O86": [6.67, 7.13, 1.66], "O87": [5.19, 0.83, -0.53], "Zn91": [2.11, 2.75, 9.66], "Zn95": [2.6, 4.88, 0.75], "Zn98": [6.4, 8.89, 0.69], "Zn99": [7.49, 4.22, 9.21], "Zn101": [8.46, 1.16, 0.92], "Ta105": [5.23, 2.48, 10.64]}}, {"charge": "−1", "unpaired_electrons": 1, "carriers": "some spread over the cell", "bonds_of_the_added_Ta": "O at 1.84, O at 1.85, O at 1.89, O at 1.94, O at 2.17 Å", "shortest_new_or_shortened_unbridged_contacts_between_the_films_cations": ["In24–Zn94 at 2.59 Å"], "atoms_with_most_spin": [{"atom": "In25", "spin": 0.04, "from_the_added_atom_angstrom": 5.6, "bonds": "O at 2.04, O at 2.08, O at 2.13, O at 2.15, O at 2.32 Å"}], "other_minima": [{"uncorrected_energy_over_this_in_hse06_ev": 0.08, "unpaired_electrons": 1}], "unpaired_electrons_tried_in_either_method": [1, 3], "starts": {"HSE06": 3, "r²SCAN": 15}, "largest_force_ev_per_angstrom": 0.021, "relaxed_positions_of_atoms_that_moved_over_0.15_angstrom": {"Ga4": [5.59, 5.98, 0.76], "Ga7": [7.36, 3.45, 2.16], "Ga9": [9.54, 0.43, 6.51], "In22": [0.24, 10.49, 8.7], "In24": [3.12, 0.84, 1.37], "O32": [6.18, 5.54, 4.24], "O38": [2.89, 8.77, 9.73], "O46": [5.61, 4.24, 1.44], "O57": [9.7, 1.57, 5.03], "O61": [3.75, 3.5, -0.06], "O62": [7.32, 2.77, 0.34], "O66": [0.1, 1.08, 7.24], "O69": [3.87, 6.41, 0.53], "O70": [10.15, 1.93, 0.34], "O72": [2.97, 10.4, 2.99], "O78": [0.91, 1.65, 9.58], "O81": [2.69, 3.62, 7.77], "O83": [4.68, 9.0, 1.61], "O86": [6.7, 7.18, 1.73], "O87": [5.1, 0.96, 0.06], "O88": [1.09, 4.34, 0.03], "Zn91": [2.05, 3.19, 9.52], "Zn94": [0.61, 1.17, 0.8], "Zn95": [2.64, 4.93, 0.91], "Zn99": [7.59, 4.24, 9.28], "Ta105": [5.31, 2.68, 10.54]}}]}